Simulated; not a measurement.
{"formula": "LaAgTeS", "space_group": "R-3m", "property": "Seebeck coefficient against doping and temperature", "of": {"carriers": "electrons"}, "method": {"name": "Boltzmann equation at a constant relaxation time, on r²SCAN's bands with spin–orbit coupling and without rVV10", "program": "The DFT code and BoltzTraP2 26.3.1", "known_error": "In our only tests with gaps over 1 eV in r²SCAN, on three oxides and TiCoSb, whose gaps reach 2.2 eV, it fell short of all 14 measured coefficients, typically by a third. Our checks add no k-points between the lines that a note describes, so a value can occasionally be off by several times what they show, above all where many bands cross near an edge, as in a supercell."}, "notes": ["Each mass is that of one parabolic band with as many electrons and the same conductivity or Seebeck coefficient.", "The values without an axis are for grains of all orientations side by side.", "While one sign of carrier conducts, the coefficient depends on how the relaxation time changes with energy, and not on its length. The second set of values has scattering in proportion to the density of states, which in doped crystals missed measurements by more, nearly always falling short, and sometimes had the wrong sign.", "The highest power factor is sought among the dopings of 10¹⁷ to 10²¹ per cm³ that give the coefficient the carriers' own sign, and leave the Fermi level within 0.5 eV of the gap.", "Doping only moves the Fermi level in the static crystal's bands, which is crude at 10²¹ per cm³. Phonon drag and polarons are left out, and whether the crystal can be so doped or so heated isn't calculated.", "The remaining notes are on the crystal's structure and ground state.", "r²SCAN+rVV10 puts Cu's and Ag's filled d levels too high, so such a compound's gap is typically 0.6 to 1.1 eV too narrow, and can close.", "With spin–orbit coupling a gap in r²SCAN+rVV10 is usually too narrow, so it needn't be nearer the real one than the gap without."], "structure": {"cell": {"a": 4.676, "c": 35.118}, "sites": [["Ag", "6c", 0, 0, 0.1928], ["La", "6c", 0, 0, 0.3861], ["Te", "6c", 0, 0, 0.1115], ["S", "6c", 0, 0, 0.3034]], "relaxed_in": "r²SCAN+rVV10", "starting_structure": "a calculated one from the Alexandria database"}, "values": {"net_doping_per_cm3": [1e+18, 1e+19, 1e+20, 1e+21], "seebeck_coefficient_microvolt_per_K": {"300 K": [-598, -400, -203, -52], "600 K": [-668, -469, -272, -99], "900 K": [-713, -515, -318, -132]}, "seebeck_coefficient_with_scattering_by_density_of_states_microvolt_per_K": {"300 K": [-587, -389, -193, -4], "600 K": [-638, -440, -240, -40], "900 K": [-670, -472, -273, -74]}, "seebeck_coefficient_by_axis_microvolt_per_K": {"a": {"300 K": [-600, -402, -205, -51], "600 K": [-669, -470, -273, -98], "900 K": [-712, -514, -317, -130]}, "c": {"300 K": [-590, -392, -195, -54], "600 K": [-662, -464, -268, -103], "900 K": [-715, -517, -320, -141]}}, "conductivity_over_relaxation_time_1e18_per_ohm_m_s": {"300 K": [0.029, 0.29, 2.8, 23], "600 K": [0.025, 0.25, 2.5, 20], "900 K": [0.021, 0.21, 2.0, 17]}, "conductivity_over_relaxation_time_by_axis_1e18_per_ohm_m_s": {"a": {"300 K": [0.034, 0.34, 3.4, 28], "600 K": [0.031, 0.31, 3.0, 25], "900 K": [0.025, 0.25, 2.5, 20]}, "c": {"300 K": [0.017, 0.17, 1.6, 11], "600 K": [0.014, 0.14, 1.4, 11], "900 K": [0.011, 0.11, 1.1, 9.1]}}, "undoped_seebeck_coefficient_microvolt_per_K": {"900 K": -38}, "undoped_seebeck_coefficient_with_scattering_by_density_of_states_microvolt_per_K": {"900 K": 404}, "undoped_seebeck_coefficient_by_axis_microvolt_per_K": {"a": {"900 K": 57}, "c": {"900 K": -802}}, "undoped_conductivity_over_relaxation_time_1e18_per_ohm_m_s": {"900 K": 0.00017}, "undoped_conductivity_over_relaxation_time_by_axis_1e18_per_ohm_m_s": {"a": {"900 K": 0.00022}, "c": {"900 K": 5.5e-05}}, "undoped_carriers_of_each_sign_per_cm3": {"900 K": 4100000000000000.0}, "fermi_level_above_the_conduction_band_bottom_eV": {"300 K": [-0.12, -0.06, 0.0, 0.15], "600 K": [-0.29, -0.17, -0.05, 0.13], "900 K": [-0.49, -0.31, -0.13, 0.09]}, "conductivity_mass_in_electron_masses": {"300 K": [0.99, 0.99, 1.0, 1.2], "600 K": [1.1, 1.1, 1.1, 1.4], "900 K": [1.4, 1.4, 1.4, 1.7]}, "seebeck_mass_in_electron_masses": {"300 K": [2.3, 2.2, 2.1, 1.7], "600 K": [1.9, 1.9, 1.9, 1.8], "900 K": [1.8, 1.8, 1.8, 1.7]}, "highest_power_factor_over_relaxation_time_1e10_W_per_m_K2_s": {"300 K": 12, "600 K": 24, "900 K": 32}, "doping_at_that_power_factor_per_cm3": {"300 K": 1e+20, "600 K": 4e+20, "900 K": 5e+20}, "seebeck_coefficient_at_that_power_factor_microvolt_per_K": {"300 K": -171, "600 K": -166, "900 K": -178}, "gap_of_these_bands_eV": 1.75}, "ground_state": {"method": "r²SCAN+rVV10", "program": "dft", "energy_above_hull_meV_per_atom": 14, "magnetic_order": "none"}, "notes_on_the_results": {"notes": ["The bands have a gap of 1.75 eV, against a gap of 1.94 eV without spin–orbit coupling. r²SCAN puts empty f bands too low and filled ones too high, so these results would be unreliable if the narrow f bands of La lay near a band edge, which this calculation doesn't tell.", "Within 0.3 eV of their bottom, the conduction bands have minima at a point near k = (0.3, 0.3, 0) (2 valleys) and at a point near k = (0.15, 0, 1.27) (6 valleys, 0.18 eV higher). Here k is in the reciprocal axes of the conventional cell. Valleys with a barrier of under 15 meV between them count as one. Where two bands cross, the interpolation can make the crossing look like a valley.", "The sums count the calculated bands' states within 1.2 eV of the band edges, with BoltzTraP2's limit on the Fermi function's argument (fd._FD_XMAX) set to 60. For the second set, our script finds the mean squared velocity at each energy in bins of 0.005 meV, on up to eight randomly shifted k-meshes. Some of the higher conduction bands in that range were left out, which can make the values at 900 K slightly off.", "BoltzTraP2 interpolated the bands from 449 k-points that symmetry leaves distinct, and misses further points near the edges by about 1 meV. The crystal's lattice planes lie up to 11.7 Å apart, so each k-point near a band edge was put on a line of 16 across the zone, at right angles to those planes. As a check, the sums were repeated with lines of half as many, and with a Fourier series that is smoother from one line to the next, each time with other random shifts. That changes the given tables of Seebeck coefficients and conductivities by 1% or less, with a coefficient's size taken as at least 86 μV/K and at most 500.", "The undoped values hang on the gap, and the coefficient above all on the assumption that electrons and holes have the same relaxation time. At 900 K the two sets disagree even in its sign, so the bands alone don't settle it. At 900 K they hold only for a perfect crystal, since a real one's defects can outnumber so few carriers. At 300 and 600 K so few carriers cross the gap that they aren't given."]}, "run_times": {"this_property": ["r²SCAN single point, 2 runs (8 atoms): 5 s (49 k-points) and 10 s (242 k-points) on 4 vCPUs (AMD EPYC).", "r²SCAN single point with band energies, 6 runs (8 atoms, 49 k-points): from 6 s (bands at 6 k-points) to 9 s (bands at 57 k-points) on 4 vCPUs (AMD EPYC), summing to 44 s.", "r²SCAN+SOC single point with band energies, 2 runs (8 atoms, 49 k-points): 10 s (bands at 32 k-points) and 34 s (bands at 90 k-points) on 16 vCPUs (Intel Xeon).", "r²SCAN+SOC single point with band energies, 2 runs (8 atoms, 49 k-points): 3.8 min (bands at 186 k-points) and 4.2 min (bands at 187 k-points) on 4 vCPUs (Intel Xeon).", "BoltzTraP2, band interpolation and Boltzmann transport, 3 runs (8 atoms, 13 bands): from 24 s (229 irreducible k-points) to 36 s (449 irreducible k-points) on 4 vCPUs (AMD EPYC), summing to 89 s.", "BoltzTraP2, band interpolation and search for valleys (8 atoms, 13 bands, 82 irreducible k-points): 2 s on 4 vCPUs (Intel Xeon).", "Together these used 54 vCPU-minutes."]}}